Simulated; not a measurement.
{"step": "Al(CH3CH(CH2)CH3)3* + Co(tmeda)Cl2* → Al(CH3CH(CH2)CH3)3Cl* + Co(tmeda)Cl*", "abbreviations": {"CH3CH(CH2)CH3": "isobutyl, C4H9", "tmeda": "tetramethylethylenediamine, C6H16N2"}, "face": "CoAl(110)", "about": "Part of a network of reactions for the thermal atomic layer deposition of CoAl on itself. The slab was cut from the crystal at rev-vdW-DF2's lattice (a = 2.839 Å), and is 6.2 Å thick, with its lowest 50% of atoms held and Al and Co outermost. It's the face that NiAl and RhAl have lowest in rev-vdW-DF2, and its surface energy is 5% above that of CoAl's own lowest, (210), at the middle of the film's range of chemical potentials. In rev-vdW-DF2's tests of this slab with Cl, CO and an adatom, a finer k-mesh than the energies' moved an energy of adsorption by up to 0.02 eV (0.8%), a wider cell (where the site was the same) by 0.006 eV (0.3%), and more held layers by 0.04 eV (1.9%), where the percentages are of those energies' mean size. The clean slab has no moment in rev-vdW-DF2, but r²SCAN+rVV10 has a magnetic state that is 41 meV an atom lower, which isn't used.", "method": "Plane-wave PAW DFT in our DFT code. rev-vdW-DF2 made the structures and vibrations, from starts that learned potentials proposed, and r²SCAN+rVV10, optB88-vdW and RPBE are single points on those structures. optB88-vdW is close kin to rev-vdW-DF2, so their agreement shows little, and RPBE has no dispersion, so it binds large fragments too weakly. A star marks what is adsorbed. Each fragment is alone in its cell on a clean face, where a film that grows is crowded and rough. Energies are electronic, with no zero-point energy unless they say so. The slab is Al56Co56, with its lowest 56 atoms held, in a cell of 1.60 nm² by 25 Å, with a dipole correction. Its k-mesh is 2×2 shifted for structures and 2×2 shifted for energies, which are extrapolated from a Gaussian smearing of 0.2 eV. Each energy had a search for lower electronic states. rev-vdW-DF2's also tested for a magnet, and the other methods have spin only where it found one. Wavenumbers are with the slab held still, so by the reduced mass the stretch of a bond to one of its atoms is too low, by up to about half where that atom is much the lighter. Reactants and products are each at their lowest found, and apart, from runs that aren't among those timed here. For a metal complex that any cycle doses, a whole silane, H2, O2, O3 and N2O, that is only among the forms in which it lands from the gas. Atoms count as bonded within 1.22 times the sum of their covalent radii plus 0.1 Å, and hollows of different stacking aren't told apart.", "search": "The learned potential PET-MAD began 36 scans and 80 guesses with the bonds half made, and refined the lowest, which it also tried at 24 other places. Another learned potential climbed from 32 copies of the lowest tops. DFT tried 3 of the lowest paths, and a lower one may exist. Moves between sites and conformers are taken to be faster than the step. One calculator jumped between all these structures, which is the likely cause of any warning on its trajectory's energy.", "known_errors": ["Against 15 barriers of small molecules on Ru, Rh, Ir and NiAl, derived from measurements (three are those of functionals that match molecular beams, one of them RPBE), the mean absolute error was 0.41 eV (46% of the mean size) in rev-vdW-DF2, 0.50 (55%) in r²SCAN+rVV10, 0.35 (39%) in optB88-vdW and 0.16 (18%) in RPBE. On average rev-vdW-DF2 put the 7 from the gas 0.56 eV (77%) too low, the 5 splittings on the surface 0.29 eV (31%) too low and the 3 recombinations 0.28 eV (22%) too high. In rev-vdW-DF2, 29 differences between them of over 0.2 eV (0.87 on average) were 58% off, and 86% had the right sign. So rev-vdW-DF2 missed our pass mark (0.2 eV and 25%, with differences under 50% off and 85% right in sign). RPBE met it. Trends between faces are barely tested. No measured case had a halogen, a precursor or a large ligand, or was on Mo or a silicide.", "In all 26 whole reactions that were checked against tabulated enthalpies (of metal halides, carbonyls and RuO₄), all four methods put the way from the gaseous precursor to the film too far uphill, by a mean 1.6 to 1.9 eV a molecule (47% to 57% of the mean size). Their spread doesn't show this error, and how it's shared among the steps is unknown.", "A random 162 steps were searched again on PET-MAD alone, about three times as hard and from another seed. In rev-vdW-DF2 its top was over 0.1 eV lower (about 14% of a typical barrier) in 24, and that much higher in 11. Only 10 of the lower ones were converged saddles that lead to the products, and those were at most 0.5 eV lower.", "As a test of the program alone, VASP made r²SCAN+rVV10 single points on the same structures for 1099 steps of smaller fragments without spin. Its barriers differed from our DFT code's by a mean 0.004 eV (0.6% of their mean size), and by at most 0.03."], "outcome": "On the lowest proposed path DFT couldn't converge this step's saddle, so the barrier is only an estimate, which may be too high or too low. The top is no stationary point: DFT relaxed it with its reacting coordinates held where PET-MAD's path was highest, and with springs on any other bond within the adsorbate that was about to part. Its distances from the slab were held too, as a first relaxation slid away from that point or was otherwise unsound. ", "reaction_energy_eV": {"rev-vdW-DF2": -0.41, "optB88-vdW": -0.57, "RPBE": -0.52, "signs": "agree"}, "in_rev-vdW-DF2": {"apart": {"Al(CH3CH(CH2)CH3)3*": "Al to 1 Al and 2 Co; C to 1 Co; H to 1 Co", "Co(tmeda)Cl2*": "Co to 1 Al and 1 Co; Cl to 2 Al and 1 Co; Cl to 1 Co", "Al(CH3CH(CH2)CH3)3Cl*": "H to 1 Co; Cl to 1 Co", "Co(tmeda)Cl*": "Co to 2 Al and 1 Co; Cl to 1 Co"}, "at_the_top": {"bonds_to_the_slab_Å": {"Al1–Co(s)": [2.52, 2.54], "Al1–Al(s)": [2.72, 3.12], "C2–Co(s)": [2.1], "H6–Co(s)": [1.76], "Co41–Co(s)": [2.45, 2.46], "Co41–Al(s)": [2.64, 2.87], "Cl66–Co(s)": [2.17, 2.3], "Cl66–Al(s)": [2.38], "Cl67–Co(s)": [2.21], "Cl67–Al(s)": [2.63]}, "own_bonds_Å": {"Al1–C2": 2.41, "Al1–H4": 1.98, "C2–C5": 1.54, "C5–H6": 1.15, "C5–C7": 1.52, "C5–C11": 1.52, "Al1–C15": 2.06, "C15–C18": 1.53, "C18–H19": 1.14, "C18–C20": 1.52, "C18–C24": 1.53, "Al1–C28": 2.02, "C28–C31": 1.54, "C31–C33": 1.53, "C31–C37": 1.53, "Co41–N46": 2.14, "C42–N46": 1.48, "N46–C47": 1.48, "N46–C51": 1.5, "C51–C54": 1.52, "Co41–N57": 2.09, "C54–N57": 1.49, "N57–C58": 1.48, "N57–C62": 1.47, "Co41–Cl66": 2.56, "Co41–Cl67": 2.33}, "bader_charge_e": -0.9, "bader_charges_e": {"Al1": 1.95, "C2": -0.34, "C5": 0.07, "C7": 0.02, "C11": 0.01, "C15": -0.64, "C18": 0.07, "C20": 0.02, "C24": 0.01, "C28": -0.63, "C31": 0.09, "C33": 0.02, "C37": 0.02, "Co41": 0.4, "C42": 0.28, "N46": -0.93, "C47": 0.27, "C51": 0.29, "C54": 0.3, "N57": -0.95, "C58": 0.27, "C62": 0.32, "Cl66": -0.7, "Cl67": -0.64}, "work_function_eV": {"clean": 5.01, "with_it": 3.51}, "d_band_centre_of_the_bonded_atoms_when_clean_eV": -0.72, "moment_of_the_cell_μB": 2.97, "largest_move_of_a_slab_atom_Å": 0.3}}, "notes": ["In rev-vdW-DF2, r²SCAN+rVV10 the top lies below the reactants or the products, so the barrier is only the rise to the higher of those."], "doubts": ["Some of these results are doubtful; see the notes after them."], "notes_on_the_results": {"doubts": ["Co(tmeda)Cl2* has a moment, but r²SCAN+rVV10 would make the whole slab a magnet. So that method ran without spin, and its energy includes rev-vdW-DF2's change with spin, of -0.65 eV.", "Co(tmeda)Cl2* has a moment in RPBE that differs from rev-vdW-DF2's by over 2 μB, so that energy may include the slab's own magnetism.", "Co(tmeda)Cl* has a moment, but r²SCAN+rVV10 would make the whole slab a magnet. So that method ran without spin, and its energy includes rev-vdW-DF2's change with spin, of -0.22 eV.", "The top has a moment, but r²SCAN+rVV10 would make the whole slab a magnet. So that method ran without spin, and its energy includes rev-vdW-DF2's change with spin, of -0.36 eV."]}, "run_times": ["a search for a fragment's poses with the learned potential PET-MAD (152 atoms): 3,046 s on 16 vCPUs (AMD EPYC).", "a search for a step's saddles with the learned potential PET-MAD (179 atoms): 8,779 s on 16 vCPUs (AMD EPYC).", "rev-vdW-DF2 search for a saddle and its ends in our DFT code, with the learned potential PET-MAD choosing the steps, 2 runs (179 atoms): 11,580 to 11,836 s each on 16 vCPUs (Intel Xeon).", "rev-vdW-DF2 relaxation of a slab in our DFT code (112 atoms): 90 s on 16 vCPUs (AMD EPYC).", "rev-vdW-DF2 single point on a slab in our DFT code, with a search for lower electronic states, 4 runs (112 to 179 atoms): 39 to 1,144 s each on 16 vCPUs (AMD EPYC, Intel Xeon).", "r²SCAN+rVV10 single point on a slab in our DFT code, with a search for lower electronic states, 2 runs (112 to 179 atoms): 229 to 356 s each on 16 vCPUs (AMD EPYC).", "optB88-vdW single point on a slab in our DFT code, with a search for lower electronic states, 2 runs (112 to 179 atoms): 59 to 2,242 s each on 16 vCPUs (AMD EPYC, Intel Xeon).", "RPBE single point on a slab in our DFT code, with a search for lower electronic states, 2 runs (112 to 179 atoms): 37 to 4,963 s each on 16 vCPUs (AMD EPYC, Intel Xeon).", "searches for saddles and their ends with a learned potential, and not DFT (179 atoms): 40 s on one shared H100.", "rev-vdW-DF2 relaxation of a held top in our DFT code, with the learned potential PET-MAD choosing the steps, 2 runs (179 atoms): 737 to 1,648 s each on 16 vCPUs (Intel Xeon).", "rev-vdW-DF2 force constants of an adsorbate by finite differences in our DFT code, 12 runs (179 atoms): 1,586 to 6,715 s each on 16 vCPUs (AMD EPYC, Intel Xeon)."]}